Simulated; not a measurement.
{"formula": "Ag2SeO3", "space_group": "P2_1/c", "property": "effective masses", "method": {"name": "r²SCAN without spin–orbit coupling or phonons, as the bare bands' conductivity masses, averaged over each edge's carriers at 300 K", "program": "The DFT code and BoltzTraP2 26.3.1", "known_error": "We have no test on bands as narrow as its holes', whose masses depend strongly on the functional, and whose real carriers often hop as small polarons, while in our tests the electrons' masses of 12 semiconductors were 8% off HSE06's."}, "notes": ["A carrier's mass is the harmonic mean over directions.", "The distance to the next band is the least at one k-point, among the states within 0.1 eV of the edge.", "Coordinates of k are in the reciprocal axes of the conventional cell.", "The remaining notes are on the crystal's structure and ground state.", "r²SCAN puts Cu's and Ag's filled d levels too high, so such a compound's gap is typically 0.8 to 1.5 eV too narrow, and can close."], "structure": {"cell": {"a": 4.823, "b": 10.358, "c": 6.982, "beta": 90.37}, "sites": [["Ag", "4e", 0.2227, 0.2493, 0.4034], ["Ag", "4e", 0.2303, 0.5846, 0.3729], ["Se", "4e", 0.2507, 0.5925, 0.8426], ["O", "4e", 0.1041, 0.1066, 0.6442], ["O", "4e", 0.273, 0.0344, 0.1869], ["O", "4e", 0.3118, 0.7188, 0.6885]], "relaxed_in": "r²SCAN", "starting_structure": "a measured one from the Crystallography Open Database"}, "values": {"electron_mass_mₑ": 0.96, "electron_masses_by_direction_mₑ": {"along b": 0.81, "at 13° from [10−1]": 0.88, "at 8° from [101]": 1.3}, "electron_density_of_states_mass_mₑ": 0.96, "effective_density_of_conduction_states_at_300_K_per_cm3": 2.4e+19, "conduction_bottom_at": "Γ", "distance_to_the_next_conduction_band_eV": 0.58, "hole_mass_mₑ": 3.9, "hole_masses_by_direction_mₑ": {"at 3° from a": 2.2, "along b": 5.0, "at 3° from the normal to the ab plane": 8.7}, "hole_density_of_states_mass_mₑ": 9.0, "effective_density_of_valence_states_at_300_K_per_cm3": 6.7e+20, "valence_top_at": "near k = (0.47, 0.28, 0.29)", "distance_to_the_next_valence_band_eV": 0.0}, "ground_state": {"method": "r²SCAN", "program": "dft", "energy_above_hull_meV_per_atom": 0, "magnetic_order": "none"}, "run_times": {"this_property": ["r²SCAN single point with band energies, 6 runs (24 atoms, 36 k-points): from 12 s (bands at 52 k-points) to 40 s (bands at 320 k-points) on 16 vCPUs (AMD EPYC), summing to 2.6 min.", "r²SCAN single point with band energies (24 atoms, 36 k-points, bands at 1 k-point): 16 s on 4 vCPUs (AMD EPYC).", "BoltzTraP2, band interpolation and Boltzmann transport (24 atoms, 10 bands, 605 irreducible k-points): 19 s on 4 vCPUs (Intel Xeon).", "Together these used 44 vCPU-minutes."]}}